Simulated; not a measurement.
{"formula": "Y2Nb2C3", "space_group": "C2/m", "property": "Bader charges", "method": {"name": "r²SCAN, with Bader's analysis of the density", "program": "our DFT code", "known_error": "In our tests on over 100 crystals, our DFT code's and VASP's mean charges of an element differed by 0.01 e in the median, and by about 0.3 e at most, in perchlorates, where our DFT code's match a calculation with all the electrons."}, "notes": ["Sites are numbered by element in the order of the structure's list, and are given only where an element's atoms differ by 0.05 e or more.", "A Bader charge is not an oxidation state: in a salt it's usually smaller, and in an alloy it also counts how the atoms share the space.", "Our own script averages the atoms' charges, and gives any maximum of the density on a bond between two like atoms of a non-metal or metalloid to those atoms.", "Electrons between the atoms, as in an electride, count as an atom's unless the density has a maximum there."], "values": {"mean_charges_e": {"Y": 1.73, "Nb": 1.22, "C": -1.96}, "charges_of_unlike_sites_e": {"C1": -2.03, "C2": -1.93}, "mean_basin_volumes_Å3": {"Y": 14.6, "Nb": 17.3, "C": 15.4}}, "structure": {"cell": {"a": 11.722, "b": 3.407, "c": 5.794, "beta": 108.24}, "sites": [["Y", "4i", 0.389, 0, 0.1639], ["Nb", "4i", 0.1486, 0, 0.335], ["C", "2a", 0, 0, 0], ["C", "4i", 0.2549, 0, 0.7302]], "relaxed_in": "r²SCAN", "starting_structure": "a calculated one, made by putting other elements into a structure from the Materials Project or the Crystallography Open Database and relaxing it with the learned potential PET-OMat"}, "ground_state": {"method": "r²SCAN", "program": "our DFT code", "energy_above_hull_meV_per_atom": 5, "magnetic_order": "none"}, "run_times": {"this_property": ["Our DFT code, r²SCAN single point with Bader charges (7 atoms, 972 k-points): 9 s on 16 vCPUs (AMD EPYC)."]}}